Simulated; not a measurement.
{"title": "F₂ breaking the Sn–Si dimer bond of (*Si)₂(*SiH)SnH, on Si(100)-(2×1), with one H on each dimer atom", "sort": "cleavage of a dimer bond", "process": "chemical etching, by neutral molecules or atoms in a vacuum, with no ions, light or solvent", "equation": "(*Si)₂(*SiH)SnH + F₂(g) → (*Si)₂SnHF + *SiHF", "notation": "A star marks an atom that is bound to the rest of the solid, a dot a dangling bond, and (g) one molecule or atom in the gas.", "surface": "Si(100)-(2×1), with one H on each dimer atom. Sn took the place of the reacting Si atom.", "molecules": ["F₂, fluorine"], "series": [{"series": "A molecule breaks one of a surface atom's bonds (the proton's relay: none; the surface: Si(100)-(2×1), with one H on each dimer atom; the site: 1; the bond: to *SiH (a dimer bond); the atom's end groups: H; the atom's bonds to the solid: 3; the reacting element: Sn)", "what_changes": "the etchant", "here": "F₂"}, {"series": "A molecule breaks one of a surface atom's bonds (the etchant: F₂; the proton's relay: none; the surface: Si(100)-(2×1), with one H on each dimer atom; the site: 1; the atom's end groups: H; the atom's bonds to the solid: 3; the reacting element: Sn; the kind of bond: one to the solid)", "what_changes": "the bond", "here": "to *SiH (a dimer bond)"}, {"series": "A molecule breaks one of a surface atom's bonds (the etchant: F₂; the proton's relay: none; the surface: Si(100)-(2×1), with one H on each dimer atom; the site: 1; the bond: to *SiH (a dimer bond); the atom's end groups: H; the atom's bonds to the solid: 3)", "what_changes": "the reacting element", "here": "Sn"}], "method": {"slab": "The slab was cut from the bulk crystal, with 7 atomic layers and an H-capped back. The lowest 2 layers and their H are held. For this record DFT relaxed all but the 32 held atoms of the slab's 80 (SnSi₅₅H₂₄), in a periodic cell of 10.87 by 10.87 Å at 90° (1.18 nm²) that is 27.5 Å high. The cell's sides and the held atoms' places were set beforehand, with our DFT code, another plane-wave PAW code.", "dft": "Plane-wave PAW DFT in VASP 6.6.1, with a cutoff of 500 eV, a 2×2 mesh of k-points shifted from Γ by 0.5 and 0.5 of a step, Gaussian smearing of 0.01 eV and a dipole correction. Each gas is one molecule in a box, at the same cutoff. The PAW datasets are VASP's F_GW_new, H_GW, Si and Sn_d, whose projectors are applied in real space on slabs. Structures were converged on r²SCAN+rVV10's own forces, to 0.03 eV/Å unless a doubt says otherwise, by our optimiser, in which a learned potential only chooses the next point. Each energy is then a single point from a fresh start, with its total moment held at a whole number. Where a closed shell on a slab had orbitals that polarise easily, or a narrow gap, a start with opposed moments was tried too, and a triplet if that won, if the gap was narrow or, in r²SCAN+rVV10, if one atom had filled and empty levels close together. A molecule with a small gap was tried at other total moments. Other methods began from r²SCAN+rVV10's moments, and on a slab kept an open shell's total. The lowest state is given, and that search can miss a lower one. The values in HSE06-D3(BJ), rev-vdW-DF2 and RPBE are such single points on r²SCAN+rVV10's structures, and not those methods' own minima or saddles. RPBE has no dispersion term, so can put a state that dispersion binds, as it does a large adsorbed molecule, far too high. Short launches in RPBE start each run, seed its spins, and print the charges of r²SCAN+rVV10's orbitals, which they then hold still. Their energies and forces, of which VASP can warn, aren't used. HSE06's exact exchange is on VASP's coarser grid (PRECFOCK = Fast), which by an estimate puts about 1% of such cases off by 0.02 to 0.05 eV, or over 10% of a small value.", "search": "Paths were searched with the potential PET-MAD (PET-MAD-S 1.6, learned from r²SCAN without spin), with D3(BJ) added. From 1 choice of reacting atoms it relaxed 80 poses with the bonds half made, tried to climb from 16 of them to saddles, and drove the bonds from 26 other starts, and found 5 paths, repeats included. The lowest paths, if any, were then tried in DFT. A lower path, or another reaction altogether, may exist. Any barrier between the gas and the path's start wasn't searched for in DFT. Beside those counts, a second search from 40 new starts, with another learned potential, offered DFT no further path. Paths that begin after some other reaction were refused. That was so for 2 of the first search's tries, so another reaction may come first. The lowest product was also sought by a second search, from new starts. Products with no other broken bond were also sought from every side of the bond. The searches for paths gave DFT none of this step. In a further try DFT led the etchant to the bond along 2 open lines, which PET-MAD had helped to choose. On a line, one of the etchant's atoms was held near points 0.2 Å apart while the rest relaxed roughly, and was then let go. Saddles were sought freely from the humps of any line that ended as asked. Of 2 starts, 1 gave the step's new bonds with no other change, and 1 took the etchant to another atom or bond. The path that is given came from that try.", "clusters": "A value “on a cluster” is the slab's in HSE06-D3(BJ), plus the named method's less HSE06-D3(BJ)'s on H14F2Si8Sn, which is cut from each structure around the reacting atoms, with H on its 12 cut bonds. A gas is its own cluster. Those runs are PySCF's, all-electron and scalar-relativistic (X2C), with density fitting and no counterpoise correction. The functionals are in x2c-TZVPPall with added diffuse functions, and the VV10 and rVV10 terms are evaluated on densities that were converged without them. Whatever the cluster leaves out, such as most of a molecule's binding by dispersion, stays the hybrid's. As a test of the cut, the change from r²SCAN+rVV10 to HSE06-D3(BJ) in the reaction energy differs by 0.01 eV between cluster and slab, or 0% of that value. In six steps of deposition, ωB97M-V's values on a cluster lay a mean 0.07 eV (6%) from its values on the whole slab in our DFT code, mostly binding more, and 0.19 eV (25%) for one adsorption.", "zero_point_terms": "They are harmonic, from the vibrations of 10 atoms at and around the reacting bonds, with all the others held. DFT's are from central differences of 0.03 Å, which soften the turning of an X–H, so that a free H₂'s or HF's reads up to about 200i cm⁻¹. "}, "known_errors": ["Where 17 saddles from the same search were set against experiments, mostly for small molecules on silicon and metals, r²SCAN+rVV10's energy from the gas was off by 0.38 eV on average (70% of their mean size), and too low in 16. Against seven measured activation energies of eliminations from silanes, halodisilanes and germanes in the gas, r²SCAN+rVV10 with zero-point terms was off by 0.18 eV on average (8%), and missed our mark on the changes between like reactions (0.28 eV off, or about 100% of their mean size). On those molecules ωB97M-V (7%) and CCSD(T) (5%) met our marks. The highest step of one atom's removal didn't predict the measured activation energies of eight whole etches of Si and SiO₂, and missed our mark. Three of those, all by halogens or their atoms, had a stage for which no path to a stable product was found, and the other five were off by 0.8 eV on average (about 80%). These checks, and any counts of repeated searches, are from calculations in our DFT code, another code. The quickest 26 of 28 steps that were searched afresh in both codes had the same sort of outcome, though in one a search found only a part of the path. Their r²SCAN+rVV10 barriers and other energies differed by a mean 0.018 eV (under 2%), and by at most 0.05 eV but for two reaction energies (0.13 and 0.28 eV), whose searches probably found different products. The other 2 weren't compared.", "In a random 44 steps with a whole barrier, a harder search from another seed moved that by a mean 0.04 eV (3%), and lowered no highest saddle by over 0.05 eV, but in two it found only a barrier 0.3 or 0.5 eV (5 or 48%) higher. Of eight with a partial or stray path, it lowered one by 1.05 eV (75% of those barriers' mean). Of 11 with no barrier, it gave a saddle in one. ", "Energies are electronic ones, extrapolated to no smearing, with no zero-point, thermal or entropy terms and no spin–orbit coupling. They hold for this slab and coverage, and the slab's size wasn't varied for this case."], "doubts": ["In this step both of the molecule's halves form new bonds. A step in which one atom is taken and the rest escapes as a radical wasn't searched, and may be easier.", "This is the flat monohydride, whereas a wafer that was last cleaned in HF is rougher and richer in H."], "reacting_bonds": {"mechanism_searched": "The reacting Sn atom gains F, and the Si atom from which it parts gains F.", "site_and_mechanism": "directly", "bonds_to_form": ["Sn49–F81", "Si52–F82"], "bonds_to_break": ["F81–F82", "Sn49–Si52"]}, "outcome": "No barrier was found along this path. DFT followed it to the reacted state. It starts 0.11 eV below the reactants apart, with the gas's nearest atom 2.8 Å from one of the surface's. The etchant was led in along one line, and was let go 2.3 Å from the atom at which it was aimed. From any point to a later one the energy rose by no more than 0.01 eV. A free etchant may well be drawn to another atom first. Only one of the molecule's atoms was led. The molecule's second half reaches its atom only as the structure relaxes, on a stretch where no other spin state was tried. It may well land elsewhere, or escape.", "values": [{"quantity": "barrier from the path's start to its end", "definition": "No saddle was found, in r²SCAN+rVV10. The other methods didn't test that.", "eV": {"r²SCAN+rVV10": 0.0}}, {"quantity": "reaction energy", "definition": "The energy of the path's end less that of the reactants apart. It's negative where the step releases energy. The product is the minimum in which this path ends, and may not be the lowest.", "eV": {"r²SCAN+rVV10": -6.84, "HSE06-D3(BJ)": -6.65, "rev-vdW-DF2": -6.51, "RPBE": -6.03, "ωB97M-V on a cluster": -6.9}, "agreement": "The slab's 3 methods with dispersion agree on the sign, and span 0.33 eV, or 5% of r²SCAN+rVV10's value. RPBE, without dispersion, has the same sign as r²SCAN+rVV10.", "zero_point_term_to_add_eV": {"r²SCAN+rVV10": 0.07}}, {"quantity": "reaction energy to the lowest product found", "definition": "The same equation's energy, to the lowest product of a separate search over sites and conformers, which a learned potential proposed and DFT relaxed. No path to that product was calculated. This case's series take this value. Its route or site: directly. In it Sn49 is bonded to H73, F81, Si48 and Si41; Si52 is bonded to H76, F82, Si43 and Si44; F81 is bonded to Sn49; F82 is bonded to Si52.", "eV": {"r²SCAN+rVV10": -7.16, "HSE06-D3(BJ)": -6.92, "rev-vdW-DF2": -6.82, "RPBE": -6.2}, "agreement": "The slab's 3 methods with dispersion agree on the sign, and span 0.34 eV, or 5% of r²SCAN+rVV10's value. RPBE, without dispersion, has the same sign as r²SCAN+rVV10."}], "states": {"about": "All of these are r²SCAN+rVV10's, unless a key names another method. An atom's number is its place in the cell, and a bonded neighbour is any atom within about 1.3 times the sum of the covalent radii, which at a saddle can be a mere contact. Energies count from the surface before the step, with any arriving gas far away. Stiff vibrations are the harmonic ones above 1300 cm⁻¹, of the atoms around the reacting bonds alone. A slab's gap and edges are those of the whole thin slab at its k-points, surface states and underside included, so they aren't the material's own. Those points omit Γ, so they can overstate even the slab's gap, and serve only to compare states. Where a molecule has no bound empty level, its LUMO is a state of its box. The dipole is the whole cell's, and is positive where its positive end is on top. Bader's charges are left out where their basins were doubtful, and on a slab with covalent bonds between like atoms, where their signs can mislead. Hirshfeld's are on another scale, and are usually several times smaller. ", "in_order": [{"state": "the surface before the step", "is": "a minimum", "lengths_Å": {"Sn49–Si52": 2.63}, "stiff_vibrations_per_cm": [1867, 2160], "bonded_neighbours_Å": {"Sn49": "H73 1.72, Si41 2.57, Si48 2.57, Si52 2.63", "Si52": "H76 1.49, Si44 2.35, Si43 2.35, Sn49 2.63"}, "hirshfeld_charges_e": {"Sn49": 0.17, "Si52": 0.05}, "gap_eV": {"r²SCAN+rVV10": 1.66, "HSE06-D3(BJ)": 2.08}, "band_edges_from_the_vacuum_eV": {"r²SCAN+rVV10": {"highest_filled": -5.16, "lowest_empty": -3.5}, "HSE06-D3(BJ)": {"highest_filled": -5.39, "lowest_empty": -3.31}}, "dipole_e_Å": 0.04}, {"state": "the arriving gas", "is": "a molecule of F₂", "lengths_Å": {"F81–F82": 1.4}, "bonded_neighbours_Å": {"F81": "F82 1.40", "F82": "F81 1.40"}, "hirshfeld_charges_e": {"F81": 0.0, "F82": 0.0}, "homo_lumo_gap_eV": {"r²SCAN+rVV10": 4.66, "HSE06-D3(BJ)": 7.13}}, {"state": "the path's start", "is": "no minimum, but the outer end of the line along which the etchant was led", "energy_eV": -0.11, "lengths_Å": {"Sn49–F81": 5.02, "Si52–F82": 3.62, "F81–F82": 1.42, "Sn49–Si52": 2.63}}, {"state": "the path's end", "is": "a minimum", "energy_eV": -6.84, "lengths_Å": {"Sn49–F81": 1.94, "Si52–F82": 1.61, "F81–F82": 2.62, "Sn49–Si52": 4.26}, "stiff_vibrations_per_cm": [1866, 2163], "bonded_neighbours_Å": {"Sn49": "H73 1.73, F81 1.94, Si41 2.56, Si48 2.57", "Si52": "H76 1.49, F82 1.61, Si43 2.34, Si44 2.34", "F81": "Sn49 1.94", "F82": "Si52 1.61"}, "hirshfeld_charges_e": {"Sn49": 0.35, "Si52": 0.24, "F81": -0.3, "F82": -0.17}, "gap_eV": {"r²SCAN+rVV10": 1.65, "HSE06-D3(BJ)": 2.08}, "dipole_e_Å": -0.35}]}, "structures": {"about": "Positions in Å of the reacting groups and the atoms that hold them, with the vacuum along +z. The minima and saddles are r²SCAN+rVV10's. The slab is periodic in its plane, so two bonded atoms may be printed a cell apart.", "the path's start": "Si41 4.20 6.79 13.72; Si43 4.00 1.42 13.72; Si44 6.74 4.15 13.72; Si48 1.36 3.96 13.72; Sn49 3.22 4.94 15.21; Si52 5.07 3.09 14.98; H73 2.74 5.40 16.79; H76 5.57 2.58 16.30; F81 5.27 4.43 19.75; F82 4.87 4.28 18.40", "the path's end": "Si41 4.21 6.83 13.73; Si43 4.02 1.37 13.71; Si44 6.77 4.14 13.71; Si48 1.33 3.94 13.74; Sn49 2.46 5.69 15.23; Si52 5.46 2.68 15.00; H73 1.25 6.88 15.56; H76 6.34 1.81 15.83; F81 2.91 5.29 17.07; F82 4.57 3.56 16.01"}, "run_times": ["search for the step's paths with the learned potential PET-MAD and D3(BJ), 2 runs (82 atoms): 312 to 3,625 s each on 16 vCPUs (AMD EPYC, Intel Xeon).", "starts for a second search with the learned potential PET-MAD and D3(BJ), 2 runs (82 atoms): 175 to 200 s each on 8 vCPUs (AMD EPYC).", "searches for saddles and their ends with a learned potential, and not DFT, 2 runs (82 atoms): 43 to 153 s each on one shared H100.", "search for the lowest product with the learned potential PET-MAD and D3(BJ) (82 atoms): 228 s on 16 vCPUs (AMD EPYC).", "single points of a molecule or a capped cluster in HSE06-D3(BJ), ωB97M-V, r²SCAN+rVV10, in a triple-zeta basis, in PySCF, 4 runs (23 to 25 atoms): 216 to 250 s each on 16 vCPUs (AMD EPYC, Intel Xeon).", "single points of a molecule or a capped cluster in HSE06-D3(BJ), ωB97M-V, r²SCAN+rVV10, in a triple-zeta basis, in PySCF (2 atoms): 13 s on 8 vCPUs (AMD EPYC).", "search for open lines to the bond with the learned potential PET-MAD and D3(BJ) (82 atoms): 331 s on 16 vCPUs (Intel Xeon).", "first guesses at the step's saddles with the learned potential PET-MAD and D3(BJ) (82 atoms): 429 s on 16 vCPUs (AMD EPYC).", "relaxations with a learned potential, and not DFT (82 atoms): 10 s on one shared H100.", "checks of the proposed structures with the learned potential PET-MAD and D3(BJ) (82 atoms): 23 s on 8 vCPUs (AMD EPYC).", "search for an intact product with the learned potential PET-MAD and D3(BJ) (82 atoms): 430 s on 16 vCPUs (AMD EPYC)."]}